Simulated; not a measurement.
{"formula": "WB", "space_group": "I4_1/amd", "property": "relaxed structure and ground state", "method": {"name": "PBEsol", "program": "dft", "in_general": "The crystal is relaxed with density functional theory in a plane-wave PAW code, using PBEsol, a GGA functional, with spin. DFT starts from a learned potential's guess (PET-MAD or PET-OMat) where that lies near the starting structure, and from the starting structure too where the guess goes far. A few collinear magnetic orders are tried wherever a moment survives, and the relaxation keeps the starting symmetry unless such an order lowers it. All this is at 0 K, for perfectly ordered crystals, without zero-point energy, spin–orbit coupling, a Hubbard U or long-range dispersion forces."}, "structure": {"origin_choice": 2, "cell": {"a": 3.12, "c": 16.856}, "sites": [["W", "8e", 0, 0.25, 0.072], ["B", "8e", 0, 0.25, 0.2187]], "relaxed_in": "PBEsol", "starting_structure": "a measured one from the Crystallography Open Database", "before_relaxation": {"space_group": "I4_1/amd", "origin_choice": 2, "cell": {"a": 3.115, "c": 16.93}, "sites": [["W", "8e", 0, 0.25, 0.072], ["B", "8e", 0, 0.25, 0.227]]}}, "values": {"volume_Å3_per_atom": 10.26, "density_g_per_cm3": 15.76, "formation_energy_eV_per_atom": -0.428, "band_gap_eV": 0.0, "magnetic_order": "none"}, "measured": ["Measured at an unlisted temperature: a = 3.115 Å and c = 16.930 Å (Wyckoff, Crystal Structures, volume 1, 1963; COD 9008954). The relaxed volume is 0.1% smaller. In the measured cell, the relaxed fractional coordinates put every atom within 0.15 Å of its measured place. One B atom's 2 nearest B in the measured crystal lie at a mean of 1.74 Å, and in the relaxed one the same atoms lie at a mean of 1.88 Å. Either the calculation or the measurement may be at fault, since published coordinates are often much less sure than the cell."], "notes_on_the_results": {"notes": ["Relaxed WB: space group I4_1/amd, 8 atoms in the primitive cell, 10.26 Å³ per atom, 15.76 g/cm³", "Neighbours: W has 7 B (4 at 2.31, 2 at 2.34 and 1 at 2.47 Å) and 10 W (4 at 2.84, 2 at 2.88 and 4 at 3.12 Å). B has 2 B at 1.88 Å (112° apart) and 7 W (4 at 2.31, 2 at 2.34 and 1 at 2.47 Å).", "Formation energy: −0.428 eV per atom, from bcc W (space group Im-3m) and α-rhombohedral B (space group R-3m).", "Magnetism: no moments. No lower state came from starting with parallel spins.", "Band gap (PBEsol): none, so it is a metal. The density of states at the Fermi level, averaged over about 0.1 eV, is 0.30 per eV per atom."]}, "run_times": {"this_calculation": ["PBEsol single point, 5 runs (8 atoms): from 6 s (100 k-points, spin-polarised) to 9 s (1,024 k-points) on 4 vCPUs (Intel Xeon), summing to 37 s.", "PBEsol relaxation (8 atoms, 576 k-points, 6 steps): 13 s on 4 vCPUs (Intel Xeon).", "PBEsol single point with band energies (8 atoms, 675 k-points, bands at 255 k-points): 16 s on 4 vCPUs (Intel Xeon).", "Together these used 4.4 vCPU-minutes."]}}